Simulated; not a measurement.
{"formula": "Sr2Ge", "space_group": "Pnma", "property": "band gap under pressure", "method": {"name": "r²SCAN, from cells of slightly less and more volume with the shape and atoms relaxed, at 0 K", "program": "dft", "known_error": "In our tests of r²SCAN on nine mostly stiff crystals without moments, the gap's dE/d ln V was on average 1.0 eV from the measured one and its dE/dP 7 meV per GPa, though a soft crystal's error per GPa can be many times that."}, "caution": "Some of these results are doubtful; see the notes after them.", "structure": {"cell": {"a": 8.161, "b": 5.166, "c": 9.586}, "sites": [["Sr", "4c", 0.018, 0.25, 0.1737], ["Sr", "4c", 0.1502, 0.25, 0.5793], ["Ge", "4c", 0.2533, 0.25, 0.8994]], "relaxed_in": "r²SCAN", "starting_structure": "a measured one from the Crystallography Open Database"}, "values": {"gap_slope_with_pressure_meV_per_GPa": -28.2, "gap_slope_with_log_volume_eV": 0.84, "least_direct_gap_slope_with_log_volume_eV": 0.84, "hydrostatic_bulk_modulus_GPa": 29.7}, "ground_state": {"method": "r²SCAN", "program": "dft", "energy_above_hull_meV_per_atom": 0, "band_gap_eV": 0.67, "magnetic_order": "none"}, "notes_on_the_results": {"notes": ["With 2% less and more volume (steps of 0.02 in ln V), and the shape and atoms relaxed, the pressure changes by +0.62 and −0.57 GPa, which is a bulk modulus of 29.7 GPa. Each 1% of volume changes a by 0.44%, b by 0.28% and c by 0.28%.", "The r²SCAN gap changes by −17 meV when squeezed and by +17 meV when stretched, so dE/d ln V is 0.84 eV and dE/dP is −28.2 meV per GPa.", "The gap stays direct, so the least direct gap has nearly the same slope.", "A slope of under 1 eV in the volume is within the method's error, so even its sign is unsure.", "The remaining notes are on the crystal's structure and ground state.", "At its size, the gap in r²SCAN is typically 20 to 40% too narrow, by our tests, and can be under half the real one."]}, "run_times": {"this_property": ["r²SCAN relaxation in a fixed cell, 8 runs (12 atoms, 108 k-points): from 8 s (1 step) to 19 s (3 steps) on 16 vCPUs (AMD EPYC), summing to 1.9 min.", "r²SCAN single point with band energies, 3 runs (12 atoms, 60 k-points, bands at 52 k-points): 9 to 10 s each on 16 vCPUs (AMD EPYC), summing to 29 s.", "Together these used 37 vCPU-minutes."]}}